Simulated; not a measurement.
{"formula": "TiCoNiCu", "space_group": "Pmmm", "property": "relaxed structure and formation energy", "method": {"name": "r²SCAN", "program": "dft", "known_error": "On alloys and other crystals with few anions or none in our tests, it missed measured formation enthalpies by 0.05 eV per atom and volumes by 1.5% on average. Its competing phases and elements may have used any of our builds. Put on one zero, their energies agreed within 0.13 meV per atom in nine of ten, but about one magnetic run in fifty ended in another state."}, "notes": ["A learned potential took the relaxation's first steps, and DFT finished it. No distortion of lower symmetry was looked for, except any that an order of spins or orbitals brings, so the crystal may be unstable against one.", "The hull is built from a list of measured and predicted phases of these elements, in the same method. Most of those were relaxed by a learned potential and then loosely by DFT, which in a few left the potential's cell as it was.", "In our tests the cohesive energies of 22 transition metals missed by 0.4 eV per atom on average, and a compound carries its elements' errors in proportion.", "The states at the Fermi level are averaged over about 0.1 eV.", "Our list of phases has no other structure of this formula, so none was compared.", "r²SCAN puts the magnetic metals Cr, Fe and Co too low in energy beside many of their compounds, so one that has been made can seem unstable, most of all where that element is among its competing phases. In our tests, the formation energies of CoSb, Co₂P, Zr₂Co, HfCo₂, FeGe, FeSi and Cr₃Si lay about 0.1 to 0.2 eV per atom above measured ones, but those of Pt's alloys with Cr or Fe (CrPt₃, FePt, FePt₃ and Fe₃Pt) lay about as far below."], "structure": {"cell": {"a": 3.337, "b": 3.634, "c": 3.818}, "sites": [["Ti", "1a", 0, 0, 0], ["Co", "1f", 0.5, 0.5, 0], ["Ni", "1d", 0.5, 0, 0.5], ["Cu", "1g", 0, 0.5, 0.5]], "relaxed_in": "r²SCAN", "before_relaxation": {"source": "a calculated one from the Alexandria database", "space_group": "Pmmm", "cell": {"a": 3.383, "b": 3.649, "c": 3.875}, "sites": [["Ti", "1a", 0, 0, 0], ["Co", "1f", 0.5, 0.5, 0], ["Ni", "1d", 0.5, 0, 0.5], ["Cu", "1g", 0, 0.5, 0.5]]}}, "values": {"formation_energy_eV_per_atom": -0.217, "energy_above_hull_meV_per_atom": 74, "cohesive_energy_eV_per_atom": 4.71, "band_gap_eV": 0.0, "states_at_fermi_level_per_eV_per_atom": 0.17, "unenhanced_sommerfeld_coefficient_mJ_per_K2_per_mol_of_atoms": 0.4, "density_g_per_cm3": 8.21, "volume_Å3_per_atom": 11.58, "magnetic_order": "none", "dimensions_of_bonding": 3, "is_polar": false, "nearest_neighbours_Å": {"Ni–Cu": 2.47, "Ti–Co": 2.47}, "neighbours": {"Ti": "4 Co at 2.47 Å, 4 Ni at 2.54 Å and 4 Cu at 2.64 Å [cuboctahedron]", "Co": "4 Ti at 2.47 Å, 4 Cu at 2.54 Å and 4 Ni at 2.64 Å [cuboctahedron]", "Ni": "4 Cu at 2.47 Å, 4 Ti at 2.54 Å and 4 Co at 2.64 Å [cuboctahedron]", "Cu": "4 Ni at 2.47 Å, 4 Co at 2.54 Å and 4 Ti at 2.64 Å [cuboctahedron]"}, "shortest_distances_of_other_pairs_Å": {"Ti–Ti": 3.34, "Co–Co": 3.34, "Ni–Ni": 3.34, "Cu–Cu": 3.34}, "lowest_mixture_of_other_formulas": [{"formula": "TiCo", "space_group": "Pm-3m", "share_of_atoms": 0.333, "formation_energy_eV_per_atom": -0.408, "structure_is_from": "the Materials Project"}, {"formula": "TiNi3", "space_group": "P6_3/mmc", "share_of_atoms": 0.333, "formation_energy_eV_per_atom": -0.465, "structure_is_from": "the Materials Project"}, {"formula": "Cu", "share_of_atoms": 0.25}, {"formula": "Co", "share_of_atoms": 0.083}], "energy_above_that_mixture_meV_per_atom": 74}, "notes_on_the_results": {"notes": ["The formation energy is relative to ω-Ti (lower in r²SCAN than its usual form), ferromagnetic fcc Co (lower in r²SCAN than its usual form), ferromagnetic fcc Ni and fcc Cu.", "No lower state came from starting with parallel or opposed spins.", "Its electrons could fill whole bands, but these overlap the next by at least 1.26 eV."]}, "run_times": {"relaxation_and_ground_state": ["The learned potential PET-OMat, first guess at the structure, which DFT may not use (4 atoms): 7 s on 4 vCPUs (AMD EPYC).", "r²SCAN single point, 12 runs: from 4 s (4 atoms, 672 k-points, light settings) to 23 s (8 atoms, 336 k-points, spin-polarised, light settings) on 4 vCPUs (AMD EPYC), summing to 2.2 min.", "r²SCAN relaxation (4 atoms, 784 k-points, 6 steps): 12 s on 4 vCPUs (AMD EPYC).", "r²SCAN relaxation (4 atoms, 4,368 k-points, 5 steps): 15 s on 16 vCPUs (AMD EPYC).", "r²SCAN single point with band energies (4 atoms, 972 k-points, bands at 706 k-points): 11 s on 4 vCPUs (AMD EPYC).", "Together these used 15 vCPU-minutes."]}}